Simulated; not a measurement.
{"formula": "NbCoB2", "space_group": "Pnma", "property": "relaxed structure and formation energy", "method": {"name": "r²SCAN", "program": "dft", "known_error": "On magnetic metals in our tests, it missed measured formation enthalpies by 0.08 eV per atom and volumes by 2% on average. Its competing phases and elements may have used one too. Put on one zero, their energies agreed within 0.13 meV per atom in nine of ten, but about one magnetic run in fifty ended in another state."}, "notes": ["The hull is built from a list of measured and predicted phases of these elements, in the same method. Most of those were relaxed by a learned potential and then loosely by DFT, which in a few left the potential's cell as it was.", "In our tests the cohesive energies of 22 transition metals missed by 0.4 eV per atom on average, and a compound carries its elements' errors in proportion.", "The states at the Fermi level are averaged over about 0.1 eV.", "A label such as B1 counts that element's sites, in the structure's order.", "The formation energy is relative to bcc Nb, ferromagnetic fcc Co (lower in r²SCAN than its usual form) and α-rhombohedral B.", "A real form can lie above another if it is made at high pressure or temperature. DFT can also misrank two forms, as r²SCAN puts rutile above anatase, and hcp Co above bcc.", "r²SCAN puts the magnetic metals Cr, Fe and Co too low in energy beside many of their compounds, so one that has been made can seem unstable, most of all where that element is among its competing phases. In our tests, the formation energies of CoSb, Co₂P, Zr₂Co, HfCo₂, FeGe, FeSi and Cr₃Si lay about 0.1 to 0.2 eV per atom above measured ones, but those of Pt's alloys with Cr or Fe (CrPt₃, FePt, FePt₃ and Fe₃Pt) lay about as far below.", "r²SCAN can give a metal moments that are too large, or that the real one lacks, and can choose the wrong order."], "values": {"formation_energy_eV_per_atom": -0.605, "energy_above_hull_meV_per_atom": 18, "cohesive_energy_eV_per_atom": 6.49, "band_gap_eV": 0.0, "states_at_fermi_level_per_eV_per_atom": 0.37, "unenhanced_sommerfeld_coefficient_mJ_per_K2_per_mol_of_atoms": 0.87, "density_g_per_cm3": 7.51, "volume_Å3_per_atom": 9.59, "magnetic_order": "antiferromagnetic", "kind_of_order_is_decided_in_this_method": true, "net_moment_μB_per_formula_unit": 0.0, "dimensions_of_bonding": 3, "is_polar": false, "nearest_neighbours_Å": {"B–B": 1.8, "Co–B": 2.04, "Nb–B": 2.41}, "neighbours": {"Nb": "9 B at 2.41 to 2.54 Å, 5 Co (2 at 2.71, 2 at 2.73 and 1 at 2.98 Å) and 4 Nb (2 at 3.08 and 2 at 3.11 Å)", "Co": "5 B at 2.04 to 2.16 Å, 2 Co at 2.41 Å and 5 Nb (2 at 2.71, 2 at 2.73 and 1 at 2.98 Å)", "B1": "2 B at 1.80 Å (118° apart), 2 Co at 2.04 and 2.07 Å and 5 Nb (2 at 2.41, 1 at 2.49 and 2 at 2.54 Å)", "B2": "2 B at 1.80 Å (118° apart), 3 Co (2 at 2.13 and 1 at 2.16 Å) and 4 Nb (1 at 2.41, 2 at 2.43 and 1 at 2.48 Å)"}, "lowest_mixture_of_other_formulas": [{"formula": "Nb3Co4B7", "space_group": "Cmcm", "share_of_atoms": 0.778, "formation_energy_eV_per_atom": -0.567, "structure_is_from": "the Materials Project"}, {"formula": "Nb3B4", "space_group": "Immm", "share_of_atoms": 0.194, "formation_energy_eV_per_atom": -0.837, "structure_is_from": "the Materials Project"}, {"formula": "Co", "share_of_atoms": 0.028}], "energy_above_that_mixture_meV_per_atom": 0}, "measured": ["Measured at an unlisted temperature: a = 6.057 Å, b = 3.127 Å and c = 8.215 Å (Kristallografiya 20, 1040, 1975; COD 1510988). The relaxed volume is 1.4% smaller. In the measured cell, the relaxed fractional coordinates put every atom within 0.19 Å of its measured place.", "Measured: volume 9.72 Å³/atom (diffraction)."], "structure": {"cell": {"a": 6.061, "b": 3.082, "c": 8.213}, "sites": [["Nb", "4c", 0.1328, 0.25, 0.1323], ["Co", "4c", 0.4956, 0.25, 0.8871], ["B", "4c", 0.168, 0.25, 0.8302], ["B", "4c", 0.2425, 0.25, 0.4226]], "relaxed_in": "r²SCAN", "before_relaxation": {"source": "a measured one from the Crystallography Open Database", "space_group": "Pnma", "cell": {"a": 6.057, "b": 3.127, "c": 8.215}, "sites": [["Nb", "4c", 0.135, 0.25, 0.13], ["Co", "4c", 0.495, 0.25, 0.88], ["B", "4c", 0.17, 0.25, 0.808], ["B", "4c", 0.242, 0.25, 0.404]]}}, "notes_on_the_results": {"notes": ["DFT reaches this structure both by itself and after a learned potential has taken the relaxation's first steps. No distortion of lower symmetry was looked for, except any that an order of spins or orbitals brings, so the crystal may be unstable against one.", "The crystal lies 18 meV per atom above another structure of this formula, one from our own calculations in space group Pnma too but with its atoms arranged differently. That structure has a formation energy of −0.622 eV per atom and 9.5 Å³ per atom, and is listed with 16 atoms in its primitive cell. On its own mesh of k-points, that structure's gap is zero in r²SCAN.", "The relaxed crystal is itself among the listed phases, one from the Materials Project, and the Materials Project or the COD lists a sample in its space group."]}, "run_times": {"relaxation_and_ground_state": ["r²SCAN single point, 5 runs (16 atoms): from 11 s (60 k-points, spin-polarised) to 13 s (320 k-points, light settings) on 4 vCPUs (AMD EPYC), summing to 60 s.", "r²SCAN single point, 25 runs: from 6 s (16 atoms, 300 k-points, spin-polarised, light settings) to 49 s (32 atoms, 160 k-points, spin-polarised, light settings) on 16 vCPUs (AMD EPYC), summing to 7.4 min.", "r²SCAN relaxation, 8 runs: from 10 s (16 atoms, 270 k-points, 6 steps) to 66 s (32 atoms, 144 k-points, spin-polarised, 8 steps) on 16 vCPUs (AMD EPYC), summing to 4.0 min.", "r²SCAN single point, 2 runs (32 atoms, spin-polarised, light settings): 70 s (150 k-points) and 85 s (160 k-points) on 16 vCPUs (AMD EPYC).", "r²SCAN single point with band energies (16 atoms, 528 k-points, bands at 390 k-points, spin-polarised): 38 s on 16 vCPUs (AMD EPYC).", "Together these used 4.0 vCPU-hours."]}}